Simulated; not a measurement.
{"formula": "La3U2Tc4", "space_group": "C2/m", "property": "orbital make-up of the electronic states", "method": {"name": "r²SCAN, with Löwdin's projections of the states", "program": "our DFT code", "known_error": "In our tests on 61 crystals, our DFT code and VASP agreed within 0.05 eV on a centre and 1 point on a share nine times in ten, but another choice of orbitals often changes a share by 10 to 60% of itself, and typically moves a centre by 0.1 eV, or by 0.3 for an early metal's d and 0.7 for a metal's p."}, "notes": ["Our DFT code projects the states on free atoms' orbitals, made orthogonal by Löwdin's method, and our own script averages over energy, so counts and shares are approximate.", "A shell's centre is the mean energy of the middle 80% of its filled states, over all its element's atoms, and its marks are the means around their 10% and 90% points. Its count includes its share of the bonds, so a formally empty shell has one too.", "Energies are from the Fermi level, and states are counted down to −12 eV, or −17 for La 5d and U 6d. A shell may have gaps between its marks, so its centre is a mean and needn't be a level. Weight in a distant band can pull a mark far out, and the centre too.", "In reality the 5f states of U are much changed by spin–orbit coupling and by correlation, which are left out, so their figures are only a rough guide.", "Densities of states are of both spins, and are converged to about 5%, except beside narrow peaks and in dips. Those at the Fermi level are averaged over about 0.1 eV, so beside a steep edge they take in its tail.", "The rest of the states lies in shells that aren't named, such as most elements' outer s, or in no orbital, as between the atoms. Most metals' empty p shells aren't projected on, so their neighbours' counts and shares take in part of that weight.", "The d shells of La and U are wide enough to take in part of the neighbours' states, so their weight in the filled states and at the Fermi level can be too high.", "The f shell of La is empty in the free atom, so its count is mixed in from other states, and its weight in the filled states and at the Fermi level depends much on the projection.", "The remaining notes are on the crystal's structure and ground state.", "DFT can miss strong correlation in the 5f bands of uranium, so the real states at the Fermi level may be quite different."], "structure": {"cell": {"a": 11.693, "b": 4.202, "c": 9.14, "beta": 103.56}, "sites": [["La", "2a", 0, 0, 0], ["La", "4i", 0.3756, 0, 0.6173], ["U", "4i", 0.3256, 0, 0.2225], ["Tc", "4i", 0.0915, 0, 0.645], ["Tc", "4i", 0.2642, 0, 0.9031]], "relaxed_in": "r²SCAN", "starting_structure": "a calculated one from the Alexandria database"}, "values": {"filled_shells": {"La 5d": {"electrons_per_atom": 2.1, "centre_eV": -1.49, "lower_mark_eV": -3.2, "upper_mark_eV": -0.3}, "La 4f": {"electrons_per_atom": 0.1, "centre_eV": -1.35, "lower_mark_eV": -3.0, "upper_mark_eV": -0.3}, "U 6d": {"electrons_per_atom": 3.2, "centre_eV": -2.51, "lower_mark_eV": -4.0, "upper_mark_eV": -0.6}, "U 5f": {"electrons_per_atom": 2.9, "centre_eV": -1.38, "lower_mark_eV": -3.0, "upper_mark_eV": -0.3}, "Tc 4d": {"electrons_per_atom": 6.1, "centre_eV": -2.21, "lower_mark_eV": -3.7, "upper_mark_eV": -0.7}}, "states_at_the_fermi_level_per_eV_per_atom": 0.94, "mean_states_per_eV_per_atom_in_ranges_from_the_fermi_level": {"−1.5 to 0 eV": 1.32, "−0.3 to 0 eV": 0.97, "0 to 0.3 eV": 0.96, "0 to 1.5 eV": 1.59}, "shares_at_the_fermi_level_percent": {"U 5f": 25, "La 5d": 25, "Tc 4d": 23, "U 6d": 12, "La 4f": 2, "the rest": 12}, "states_at_the_fermi_level_per_eV_per_atom_of_its_element": {"La 5d": 0.69, "La 4f": 0.059, "U 6d": 0.5, "U 5f": 1.07, "Tc 4d": 0.49}}, "ground_state": {"method": "r²SCAN", "program": "our DFT code", "energy_above_hull_meV_per_atom": 54, "magnetic_order": "none"}, "notes_on_the_results": {"notes": ["Within 1.5 eV of the Fermi level the density of states, per eV and atom and averaged over about 0.1 eV, is highest (2.59) at +0.85 eV. It stays above half of that from +0.33 to +1.23 eV. Within 1.5 eV of the Fermi level it is lowest (0.87) at +0.10 eV."]}, "run_times": {"this_property": ["Our DFT code, r²SCAN single point with density of states (9 atoms, 324 k-points, 2,312-point k-mesh for the density of states): 80 s on 16 vCPUs (Intel Xeon)."]}}